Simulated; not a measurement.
{"material": "AlN with Gd on 8.33% of the cation sites, as a (0001) film at -3% biaxial strain", "series": ["AlN with 4 X on cation sites, in a cell of 48 formula units, as a film at -3% strain: the element X changes", "AlN with 4 Gd on cation sites, in a cell of 48 formula units, as a film: the strain changes", "AlN with n Gd on cation sites, in a cell of 48 formula units, as a film at -3% strain: the number n changes"], "method": "Plane-wave PAW DFT in our DFT code, with static nuclei, in a neutral periodic cell of 48 formula units, Al44Gd4N48. Structures were searched with the learned potential PET-MAD, which also proposed the steps, and relaxed on r²SCAN+rVV10's forces at the k-point (¼, ¼, ¼). Values in r²SCAN, PBEsol and LDA are each relaxed again in that functional, on its own lattice, and HSE06's are single points on the r²SCAN+rVV10 structures. Energies, gaps and charges are taken on four k-points that include Γ, after a search for lower electronic states, which also tries spin in the main method, and in the others if the gap is narrow. A gap is between the last filled and the first empty level there, a defect's included. The smooth cutoff is centred at 570 eV, or 510 eV in HSE06. The film is a bulk cell with no surfaces, whose plane is held at this strain from the same composition's stress-free wurtzite phase (positive is tensile). Its height is free. The cations are in one fixed quasi-random arrangement. The 4f shell of Gd is held in the core. Coordinations are Hoppe's effective ones, with their weighted bond lengths. The layered structure is the wurtzite's own cell, relaxed with each column's mean buckling held at zero, so it needn't be a minimum. Two cells' levels are lined up by the mean electrostatic potential at their N atoms. There is no vibrational, surface or interface energy.", "known_errors": ["The checks against measurements give mean differences, for r²SCAN+rVV10 unless another method is named. Our marks were set beforehand. A value's is in brackets, and changes between compositions or stresses have to be within 50% of their size, with 80% going the right way.", "The lattice constant a, against AlScN and GaScN films: 0.8% off on 13 values (mark 1%); the changes are 31% off; 9 of 9 go the right way. This met our marks.", "The ratio c/a, against AlScN, AlBN, GaScN and ZnMgO films: 0.9% off on 20 values (mark 1.5%); the changes are 33% off; 12 of 12 go the right way. This met our marks.", "The HSE06 gap, against AlScN, AlBN, AlYN and ZnMgO films: 12% off on 13 values (mark 10%); the changes are 39% off; 7 of 8 go the right way. This missed our marks.", "The dopant's share past which rock salt is lower than wurtzite, against where it first appears in films: 33% off on 4 values (mark 25%). This missed our marks. It's 49% against 35 to 40% in AlScN, 37% against 58% in ZnMgO, and 19% against 30% in AlCrN.", "Other dopants weren't checked, nor the effects of vacancies or strain.", "VASP's r²SCAN+rVV10 differs by 1% on 7 energies (of 339 meV per formula unit on average).", "In undoped crystals, on 33 energies (of 350 meV per formula unit on average), the differences from the RPA are 3% for r²SCAN+rVV10, 5% for r²SCAN, 9% for PBEsol, 6% for LDA and 4% for HSE06.", "A doped cell's stress-free phases are searched twice, the second time harder. So a lower form may remain.", "Another quasi-random arrangement of the dopants changed 36 energies between phases by 5% on average, and 27 meV per formula unit at most."], "energy_over_the_wurtzite_phase_meV_per_formula_unit": {"layered hexagonal (held flat)": {"r²SCAN+rVV10": 645.6, "r²SCAN": 632.0, "PBEsol": 617.5, "LDA": 639.6, "HSE06": 634.8, "methods_agree_on_the_sign": "yes"}}, "lowest_of_these": {"r²SCAN+rVV10": "wurtzite", "r²SCAN": "wurtzite", "PBEsol": "wurtzite", "LDA": "wurtzite", "HSE06": "wurtzite"}, "changes": {"from": "AlN with Gd on 8.33% of the cation sites, as a (0001) film at 0% biaxial strain", "the layered hexagonal (held flat) phase's energy over the wurtzite phase's, in meV per formula unit": {"r²SCAN+rVV10": 220.8, "r²SCAN": 203.7, "PBEsol": 233.8, "LDA": 246.6, "HSE06": 214.3, "methods_agree_on_the_sign": "yes"}, "the wurtzite phase's gap, in eV": {"r²SCAN+rVV10": 0.18, "r²SCAN": 0.18, "PBEsol": 0.17, "LDA": 0.16, "HSE06": 0.19, "methods_agree_on_the_sign": "yes"}, "the wurtzite phase's last filled and first empty levels, in eV": {"HSE06": [-0.01, 0.18]}}, "phases": {"wurtzite": {"search": "PET-MAD relaxed 17 starts, of which 17 kept this phase, and r²SCAN+rVV10 refined 1.", "r²SCAN+rVV10": {"a_A": 3.074, "c_A": 5.136, "c_over_a": 1.671, "mean_u": 0.3745, "least_and_most_buckling_of_a_column_A": [0.47, 0.72], "volume_per_cation_site_A3": 21.01, "by_element": {"Al": {"coordination": 4.0, "bond_A": 1.874, "bader_charge_e": 2.5}, "Gd": {"coordination": 4.0, "bond_A": 2.187, "bader_charge_e": 1.84}, "N": {"coordination": 3.8, "bond_A": 1.88, "bader_charge_e": -2.44}}, "mean_stress_in_the_plane_GPa": -13.8}, "r²SCAN": {"a_A": 3.077, "c_A": 5.142}, "PBEsol": {"a_A": 3.081, "c_A": 5.146}, "LDA": {"a_A": 3.057, "c_A": 5.106}, "gap_eV": {"r²SCAN+rVV10": 4.25, "r²SCAN": 4.27, "PBEsol": 3.56, "LDA": 3.77, "HSE06": 5.01}}, "layered hexagonal (held flat)": {"r²SCAN+rVV10": {"a_A": 3.074, "c_A": 5.351, "c_over_a": 1.741, "mean_u": 0.5, "least_and_most_buckling_of_a_column_A": [0.0, 0.0], "volume_per_cation_site_A3": 21.89, "by_element": {"Al": {"coordination": 3.4, "bond_A": 1.807, "bader_charge_e": 2.5}, "Gd": {"coordination": 3.4, "bond_A": 2.157, "bader_charge_e": 1.85}, "N": {"coordination": 3.2, "bond_A": 1.81, "bader_charge_e": -2.44}}, "mean_stress_in_the_plane_GPa": -25.5}, "r²SCAN": {"a_A": 3.077, "c_A": 5.414}, "PBEsol": {"a_A": 3.081, "c_A": 5.322}, "LDA": {"a_A": 3.057, "c_A": 5.266}, "gap_eV": {"r²SCAN+rVV10": 2.71, "r²SCAN": 2.7, "PBEsol": 2.17, "LDA": 2.31, "HSE06": 3.39}, "last_filled_and_first_empty_levels'_shifts_from_the_wurtzite_phase_eV": {"HSE06": [0.68, -0.95]}}}, "r²SCAN+rVV10_structure_of_the_wurtzite_phase": {"cell_A": [[9.221, 0.0, 0.0], [0.0, 10.647, 0.0], [0.0, 0.0, 10.271]], "fractional_positions": {"Al": "0.9979 0.0028 0.9998; 0.1642 0.2511 0.9987; 0.0019 0.1679 0.2491; 0.1585 0.4160 0.2457; 0.9938 0.9987 0.4983; 0.1583 0.2521 0.4974; 0.9992 0.1666 0.7480; 0.1608 0.4172 0.7563; 0.9971 0.5012 0.9995; 0.1633 0.7500 0.0015; 0.0028 0.6680 0.2482; 0.1608 0.9171 0.2434; 0.9924 0.4983 0.5003; 0.1587 0.7543 0.4974; 0.0021 0.6646 0.7497; 0.1596 0.9144 0.7584; 0.3317 0.0007 0.9990; 0.5005 0.2461 0.0098; 0.3289 0.1725 0.2447; 0.5070 0.4090 0.2428; 0.5082 0.2454 0.4888; 0.3293 0.1601 0.7549; 0.3287 0.5037 0.0121; 0.4966 0.7521 0.9936; 0.3280 0.6784 0.2467; 0.5001 0.9216 0.2402; 0.5055 0.7544 0.5096; 0.3265 0.6724 0.7557; 0.5016 0.9160 0.7588; 0.6689 0.0016 0.9980; 0.8330 0.2498 0.9981; 0.6713 0.1632 0.2488; 0.8375 0.4110 0.2507; 0.6761 0.9949 0.4963; 0.8334 0.2478 0.4978; 0.6675 0.1566 0.7440; 0.8396 0.4146 0.7507; 0.6708 0.4994 0.0049; 0.8375 0.7534 0.9937; 0.8401 0.9216 0.2470; 0.6787 0.4959 0.5062; 0.8378 0.7501 0.5099; 0.6714 0.6691 0.7482; 0.8362 0.9172 0.7501", "Gd": "0.3371 0.0012 0.5001; 0.5014 0.4046 0.7616; 0.3327 0.5013 0.4874; 0.6651 0.6738 0.2580", "N": "0.0008 0.0065 0.1833; 0.1637 0.2524 0.1816; 0.9977 0.1628 0.4367; 0.1365 0.4076 0.4249; 0.0004 0.0012 0.6858; 0.1674 0.2504 0.6874; 0.9994 0.1677 0.9336; 0.1650 0.4179 0.9428; 0.9965 0.5026 0.1841; 0.1628 0.7510 0.1841; 0.9971 0.6631 0.4371; 0.1424 0.9112 0.4248; 0.0005 0.4986 0.6867; 0.1629 0.7534 0.6854; 0.0009 0.6654 0.9339; 0.1624 0.9163 0.9434; 0.3292 0.0047 0.1901; 0.5026 0.2415 0.1903; 0.3296 0.1944 0.4243; 0.5316 0.4067 0.4284; 0.3287 0.9928 0.7171; 0.4961 0.2167 0.6693; 0.3335 0.1703 0.9401; 0.4965 0.4169 0.9752; 0.3324 0.5034 0.2040; 0.4776 0.7634 0.1707; 0.3352 0.6996 0.4295; 0.5287 0.9053 0.4212; 0.3146 0.5101 0.7019; 0.4973 0.7510 0.6956; 0.3293 0.6675 0.9401; 0.5022 0.9199 0.9408; 0.6711 0.9998 0.1823; 0.8359 0.2470 0.1851; 0.6731 0.1589 0.4335; 0.8349 0.4126 0.4363; 0.6682 0.9915 0.6842; 0.8310 0.2481 0.6855; 0.6646 0.1687 0.9326; 0.8334 0.4154 0.9354; 0.6743 0.4832 0.1832; 0.8559 0.7632 0.1748; 0.6693 0.6643 0.4734; 0.8360 0.9109 0.4348; 0.6869 0.5057 0.6873; 0.8397 0.7527 0.6937; 0.6671 0.6667 0.9394; 0.8338 0.9202 0.9337"}}, "run_times": ["one phase's search with PET-MAD, and its r²SCAN+rVV10 relaxations in our DFT code (96 atoms): 149 s on 4 vCPUs (AMD EPYC).", "one phase's search with PET-MAD, and its r²SCAN+rVV10 relaxations in our DFT code (96 atoms): 120 s on 8 vCPUs (AMD EPYC).", "one phase's r²SCAN+rVV10 relaxations in our DFT code as a clamped film, with starts and steps from PET-MAD (96 atoms): 125 s on 8 vCPUs (AMD EPYC).", "one route's r²SCAN+rVV10 relaxations and elastic bands in our DFT code, with starts and steps from PET-MAD (96 atoms): 2,491 s on 8 vCPUs (AMD EPYC).", "r²SCAN+rVV10 single points in our DFT code, with a search for lower electronic states and Bader charges (96 atoms): 328 s on 8 vCPUs (AMD EPYC).", "the phases, bands and saddle relaxed again in r²SCAN, in our DFT code, with steps from PET-MAD (96 atoms): 1,295 s on 8 vCPUs (Intel Xeon).", "r²SCAN single points in our DFT code, with a search for lower electronic states (96 atoms): 189 s on 8 vCPUs (Intel Xeon).", "the phases, bands and saddle relaxed again in PBEsol, in our DFT code, with steps from PET-MAD (96 atoms): 752 s on 8 vCPUs (AMD EPYC).", "PBEsol single points in our DFT code, with a search for lower electronic states (96 atoms): 95 s on 8 vCPUs (AMD EPYC).", "the phases, bands and saddle relaxed again in LDA, in our DFT code, with steps from PET-MAD (96 atoms): 511 s on 8 vCPUs (AMD EPYC).", "LDA single points in our DFT code, with a search for lower electronic states (96 atoms): 78 s on 8 vCPUs (AMD EPYC).", "HSE06 single points in our DFT code, with a search for lower electronic states (96 atoms): 24 s on one H100."]}